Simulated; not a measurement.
{"conductor": "CoSi2 (fluorite)", "boundary": "Σ11 (113)[1-10] symmetric tilt boundary", "disorientation_deg": 50.5, "guest": "Ti in place of Co", "series": ["The resistance that guests add to the Σ11 (113)[1-10] symmetric tilt boundary of CoSi2 (fluorite)", "The resistance that Ti adds to conductors' grain boundaries"], "method": "Landauer transmission at zero bias between two semi-infinite perfect crystals, from plane-wave PAW DFT in our DFT code, in r²SCAN, PBEsol and LAK (the meta-GGA of Lebeda, Aschebrock and Kümmel), all on one structure. The junction's potential comes from a slab of 181 atoms, with about 15 Å or more of each crystal, k-points that span 38 Å or more, a Gaussian smearing of 0.1 eV and no search for lower electronic states. Each crystal's potential comes from a bulk run of its own. The plane waves fade out smoothly around 510 eV in r²SCAN, 390 eV in PBEsol and 570 eV in LAK. The conductance per area, G, is averaged over the electrons' energies at 300 K, with the atoms at rest, and is summed over 491 inequivalent k-points in r²SCAN, which the program refined. With G₁ and G₂ the perfect crystals' ballistic conductances, the specific resistance is 1/G − (1/G₁ + 1/G₂)/2, a formula that takes the arriving electrons' directions to be randomised. 1 fΩ m² is 10⁻¹⁵ Ω m². Those sizes and methods are of the cell with 2.13 guests per nm². The clean boundary has the same cutoffs, in its own repeat.", "structure_found_by": "The clean boundary is flat, ordered and at 0 K. 2,272 trials on interatomic potentials, ranked by the learned potential PET-MAD, proposed its forms, at the crystal's own composition. r²SCAN relaxed the best in a periodic bicrystal, whose boundaries are about 12 Å apart, and this is the lowest that ended soundly, or the simplest that ties with it. It was then set between two perfect crystals at r²SCAN's lattice, which were held at the offset of that bicrystal's grains, and r²SCAN relaxed the 18 Å between them again, in a slab with about 7 Å or more of each. At 1.07 guests per nm², a learned potential proposed the guest's sites, r²SCAN relaxed 10 of them, and the lowest sound one was taken. Each denser cell starts from that site in a smaller repeat, with no new search, so it needn't be the lowest form at its coverage, and whether it would form wasn't calculated. Every cell was relaxed as a bicrystal with guests at one of its two boundaries, whose grains could part and slide, and then between perfect crystals as the clean one was. The guests are an ordered array, and not a random one. The dilute guest had no moment over 0.1 μB, so no cell has spin.", "tests": "On 15 ordered grain boundaries in 11 conductors, 25 Å of each crystal in the slab changed the resistance by at most 0.5%. Relaxing a region about 10 Å thicker around each of those boundaries changed its resistance by at most 2%. As a second code, SIESTA with TBtrans repeated 200 of our smaller ordered boundaries in PBEsol, on the same structures and by the same formula. Of those, 95 had a guest, and 183 were drawn at random. It gave no result on 2 more. Our DFT code's whole resistance differed from SIESTA's by a median 1.3%, and by at most 20%. In seven null tests, in which the guest was the host's own atom in a shaken supercell, the resistance came within 1.5% of the clean boundary's, and our margin for a real change is twice that. Without the refined run, what the guests add in the main method moved by a median 0.2% of the clean boundary's resistance, and by at most 3%, in 51 cells of 19 cases. A null test at copper's coherent twin was then 3.6% off, so without that run the margin is 7% at a boundary that reflects under a tenth.", "lab_check": "We found no usable measurement of what a known amount of an impurity adds to a boundary's resistance. On elemental metals' clean boundaries this method missed its lab check, as in earlier studies, since real polycrystals resisted up to several times as much.", "the_dilute_site": {"about": "In r²SCAN, PBEsol and RPBE, on r²SCAN's structures, scaled to each method's lattice, at a fixed length and at 0 K. A negative energy favours the boundary over the guest's lowest such site in the bulk. That form was also relaxed in a larger cell, of 324 sites, and these energies count from there. In 20 tests, twice the area moved such an energy by about 0.04 eV on average (3 to 6% of the mean size), and by 0.2 eV at most. The lab check above isn't of these energies.", "sort": "in place of Co", "distance_from_the_boundary's_plane_A": 0.86}, "by_coverage": [{"guests_per_nm2": 1.07, "guests'_spacing_along_their_rows_and_between_those_A": [8.4, 11.1], "doubts": ["Some of these results are doubtful; see the notes after them."], "results": {"r²SCAN": {"specific_resistance_fOhm_m2": 1.8, "conductance_per_fOhm_m2": 0.3277, "perfect_crystal's_ballistic_conductance_per_fOhm_m2": 0.802, "percent_of_channels_reflected": 59.1, "program's_estimate_of_the_k_sum's_error_in_the_conductance_percent": 0.5}, "PBEsol": {"specific_resistance_fOhm_m2": 1.73, "conductance_per_fOhm_m2": 0.3379, "perfect_crystal's_ballistic_conductance_per_fOhm_m2": 0.811, "percent_of_channels_reflected": 58.3, "program's_estimate_of_the_k_sum's_error_in_the_conductance_percent": 0.5}, "LAK": {"specific_resistance_fOhm_m2": 1.89, "conductance_per_fOhm_m2": 0.3171, "perfect_crystal's_ballistic_conductance_per_fOhm_m2": 0.794, "percent_of_channels_reflected": 60.1, "program's_estimate_of_the_k_sum's_error_in_the_conductance_percent": 0.5}}, "clean_boundary's_specific_resistance_fOhm_m2": {"r²SCAN": 1.99, "PBEsol": 1.87, "LAK": 2.06}, "added_resistance_fOhm_m2": {"r²SCAN": -0.18, "PBEsol": -0.15, "LAK": -0.17}, "added_as_percent_of_the_clean": {"r²SCAN": -9, "PBEsol": -8, "LAK": -8}, "agreement": "All 3 methods with a value have it lower the resistance, by 8% to 9%.", "in_r²SCAN": {"guest's_neighbours_within_1.25_times_its_shortest_bonds_A": {"Si": [2.47, 2.48, 2.49, 2.49, 2.56, 2.57, 2.69, 2.87], "Co": [2.72, 2.73, 2.82, 2.86, 2.88]}, "widening_over_the_clean_boundary_A": 0.02, "grains'_slide_from_the_start_A": 0.02, "largest_change_in_a_distance_under_3.5_A_from_the_start_A": 0.01, "guest's_Bader_charge_e": "left out, as the program doubted its basins"}, "notes_on_the_results": {"doubts": ["In r²SCAN and PBEsol and LAK this cell or the clean one lacks the second, refined self-consistent run, so their difference is less sure."]}}, {"guests_per_nm2": 2.13, "guests'_spacing_along_their_rows_and_between_those_A": [6.5, 7.2], "doubts": ["Some of these results are doubtful; see the notes after them."], "results": {"r²SCAN": {"specific_resistance_fOhm_m2": 2.23, "conductance_per_fOhm_m2": 0.2878, "perfect_crystal's_ballistic_conductance_per_fOhm_m2": 0.801, "percent_of_channels_reflected": 64.1, "program's_estimate_of_the_k_sum's_error_in_the_conductance_percent": 0.6}, "PBEsol": {"specific_resistance_fOhm_m2": 2.08, "conductance_per_fOhm_m2": 0.3021, "perfect_crystal's_ballistic_conductance_per_fOhm_m2": 0.81, "percent_of_channels_reflected": 62.7, "program's_estimate_of_the_k_sum's_error_in_the_conductance_percent": 0.6}, "LAK": {"specific_resistance_fOhm_m2": 2.32, "conductance_per_fOhm_m2": 0.2797, "perfect_crystal's_ballistic_conductance_per_fOhm_m2": 0.796, "percent_of_channels_reflected": 64.8, "program's_estimate_of_the_k_sum's_error_in_the_conductance_percent": 0.6}}, "clean_boundary's_specific_resistance_fOhm_m2": {"r²SCAN": 1.99, "PBEsol": 1.87, "LAK": 2.06}, "added_resistance_fOhm_m2": {"r²SCAN": 0.24, "PBEsol": 0.2, "LAK": 0.26}, "added_as_percent_of_the_clean": {"r²SCAN": 12, "PBEsol": 11, "LAK": 12}, "agreement": "All 3 methods with a value have it raise the resistance, by 11% to 12%.", "in_r²SCAN": {"guest's_neighbours_within_1.25_times_its_shortest_bonds_A": {"Si": [2.52, 2.53, 2.57, 2.58, 2.83, 2.85, 3.09, 3.09, 3.11, 3.11], "Co": [2.69, 2.71, 3.06, 3.06, 3.07, 3.07]}, "widening_over_the_clean_boundary_A": -0.12, "grains'_slide_from_the_start_A": 0.16, "largest_change_in_a_distance_under_3.5_A_from_the_start_A": 1.01, "guest's_Bader_charge_e": 1.38}, "notes_on_the_results": {"doubts": ["From its start at the searched site the grains slid by 0.2 Å, and neighbours' distances changed by up to 1.0 Å. So the boundary has changed its form, and the added resistance includes that.", "In r²SCAN and PBEsol and LAK this cell or the clean one lacks the second, refined self-consistent run, so their difference is less sure."]}}], "the_boundary": {"about": "In r²SCAN, for the clean boundary in the periodic bicrystal. A bond joins unlike atoms within 2.88 Å. An atom is disturbed if its neighbours lie, as a root mean square, over a tenth of the shortest bond from their places in either grain.", "lattice_constants_A": [5.316, 5.316, 5.316], "energy_J_m2": 1.024, "excess_volume_A3_per_A2": 0.06, "repeat's_area_A2": 46.9, "the_boundary's_plane_is": "no mirror or glide plane", "disturbed_atoms_per_nm2": 44.8, "net_bonds_missing_per_nm2": -2.1, "shortest_distances_A": {"bicrystal": {"Co–Co": 2.54, "Co–Si": 2.19, "Si–Si": 2.24}, "bulk": {"Co–Co": 3.76, "Co–Si": 2.3, "Si–Si": 2.66}}}, "structure_at_2.13_guests_per_nm2": {"guest's_place_among_the_atoms_between_counted_from_0": 32, "repeat_in_the_plane_A": [[7.5173, 0.0, 0.0], [1.8793, 6.233, 0.0]], "lower_crystal": {"fills_the_heights_below_A": 2.804, "vectors_A": [[-3.7587, 0.0, 0.0], [1.8793, -6.233, 0.0], [1.8793, -2.8332, 1.6027]], "atoms_A": [["Co", 1.88, 0.639, 0.4], ["Si", 1.88, 1.772, 2.403], ["Si", 1.88, 4.038, 6.41]]}, "atoms_between_A": [["Si", 3.759, 3.471, 3.208], ["Si", 7.518, 3.472, 3.208], ["Co", 7.517, 1.201, 3.596], ["Co", 3.76, 1.2, 3.597], ["Si", 5.638, 5.17, 4.012], ["Si", 1.88, 5.169, 4.013], ["Si", 5.639, 0.634, 4.792], ["Si", 1.88, 0.629, 4.785], ["Co", 3.76, 4.6, 5.228], ["Co", 7.517, 4.602, 5.227], ["Si", 7.516, 2.334, 5.595], ["Si", 3.762, 2.332, 5.595], ["Si", 1.879, 4.048, 6.431], ["Si", 5.64, 4.052, 6.438], ["Co", 1.881, 1.752, 6.781], ["Co", 5.638, 1.756, 6.795], ["Si", 3.762, 5.73, 7.225], ["Si", 7.516, 5.73, 7.224], ["Si", 7.522, 1.207, 7.981], ["Si", 3.756, 1.205, 7.99], ["Co", 1.879, 5.183, 8.501], ["Co", 5.641, 5.187, 8.512], ["Si", 1.883, 2.901, 8.723], ["Si", 5.637, 2.911, 8.729], ["Si", 7.512, 4.605, 9.667], ["Si", 3.766, 4.599, 9.672], ["Co", 7.535, 2.367, 10.017], ["Co", 3.745, 2.363, 10.019], ["Si", 1.886, 6.217, 10.512], ["Si", 5.633, 6.2, 10.554], ["Si", 5.638, 1.567, 10.839], ["Si", 1.883, 1.535, 10.853], ["Ti", 1.879, 3.793, 11.981], ["Si", 4.434, 3.459, 11.992], ["Si", 6.846, 3.468, 11.992], ["Co", 7.54, 5.769, 11.995], ["Co", 3.737, 5.738, 11.995], ["Si", 1.883, 1.543, 13.131], ["Si", 5.639, 1.57, 13.149], ["Si", 5.632, 6.206, 13.434], ["Si", 1.887, 6.219, 13.475], ["Co", 3.745, 2.369, 13.966], ["Co", 7.535, 2.373, 13.968], ["Si", 3.765, 4.606, 14.314], ["Si", 7.515, 4.612, 14.319], ["Si", 5.638, 2.92, 15.256], ["Si", 1.883, 2.912, 15.261], ["Co", 5.641, 5.195, 15.476], ["Co", 1.88, 5.193, 15.491], ["Si", 3.757, 1.215, 15.997], ["Si", 7.523, 1.218, 16.006], ["Si", 7.516, 5.741, 16.764], ["Si", 3.764, 5.742, 16.762], ["Co", 5.639, 1.768, 17.192], ["Co", 1.882, 1.765, 17.206], ["Si", 5.641, 4.064, 17.55], ["Si", 1.881, 4.06, 17.558], ["Si", 7.517, 2.348, 18.392], ["Si", 3.764, 2.346, 18.392], ["Co", 3.762, 4.614, 18.76], ["Co", 7.518, 4.615, 18.762], ["Si", 5.641, 0.648, 19.196], ["Si", 1.881, 0.644, 19.203], ["Si", 5.64, 5.186, 19.975], ["Si", 1.882, 5.185, 19.974], ["Co", 7.519, 1.217, 20.392], ["Co", 3.762, 1.216, 20.391], ["Si", 3.761, 3.487, 20.781], ["Si", 7.52, 3.488, 20.781]], "upper_crystal": {"fills_the_heights_above_A": 21.184, "vectors_A": [[3.7587, 0.0, 0.0], [-1.8793, 6.233, 0.0], [-1.8793, 2.8332, 1.6027]], "atoms_A": [["Co", 7.52, 5.757, 12.369], ["Si", 7.52, 4.623, 14.373], ["Si", 7.52, 2.357, 18.38]]}}, "run_times": ["r²SCAN relaxation between two leads, in our DFT code (121 atoms): 16 s on one H200.", "r²SCAN relaxation of a bicrystal and its third vector, in our DFT code, 2 runs (90 to 180 atoms): 122 to 129 s each on 32 vCPUs (Intel Xeon).", "r²SCAN relaxation of a bicrystal and its third vector, in our DFT code, 2 runs (90 to 180 atoms): 11 to 14 s each on one H200.", "r²SCAN relaxation between two leads, in our DFT code, 2 runs (121 to 242 atoms): 98 to 943 s each on 32 vCPUs (AMD EPYC, Intel Xeon).", "r²SCAN transmission in our DFT code (362 atoms): 358 s on one H100.", "PBEsol transmission in our DFT code (362 atoms): 291 s on one H100.", "LAK transmission in our DFT code (362 atoms): 407 s on one H100.", "r²SCAN transmission in our DFT code, 2 runs (181 atoms): 1,387 to 2,192 s each on 32 vCPUs (AMD EPYC).", "PBEsol transmission in our DFT code, 2 runs (181 atoms): 1,023 to 5,811 s each on 32 vCPUs (AMD EPYC, Intel Xeon).", "LAK transmission in our DFT code, 2 runs (181 atoms): 1,628 to 3,809 s each on 32 vCPUs (AMD EPYC)."]}